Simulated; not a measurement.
{"material": "amorphous SiO₂/largely crystalline HfO₂ with an oxide layer of 75% Ce and 25% Sr", "family": "dipole layers between amorphous silica and largely crystalline hafnia", "design": {"dopant": "Sr", "codopant": "Ce", "share": 75}, "added_cations_1e14_per_cm2": {"Ce": 5.44, "Sr": 1.81}, "method": "Learned potentials made this structure. NEP89 quenched the two films, and PET-MAD relaxed them, and then, with every mass set to 25 u, melted the middle of the stack at 5000 K, held it at 3200 K for 4.5 ps, cooled it to 1400 K in 9 ps and then to 100 K, and relaxed it. r²SCAN at 500 eV (PAW, Γ point, dipole correction) then relaxed it for up to 12 steps, towards 0.12 eV/Å. Atoms tagged 0 stayed where the potentials put them, and those tagged 2 moved as one body. The undoped stacks' and crystalline oxides' values were calculated beforehand in the DFT code, with the same PAW files. A threshold shift is the vacuum step of a blank, which is the same stack with a layer of HfO₂, less this stack's.", "check_against_measurements": "This method missed its check: for six elements, differences between mean shifts were 0.32 V off, where 0.25 was allowed and predicting no change gives 0.44. That supports a large change's direction, and not its size. The other quantities are unchecked. No measured shift was compared for Ce. Measured with Sr alone, in other stacks: the most negative of five caps of unknown dose (Kirsch et al., Applied Physics Letters, 2008), whose shifts were 0.25 to 0.6 V in size (Sivasubramani et al., VLSI Symposium 2007).", "limits": "There is no silicon channel, gate metal or fixed charge, and the layer was put at the interface by hand. The potentials have no explicit long-range electrostatics. PET-MAD's energies favour large dipoles more than r²SCAN's do, so it probably exaggerates differences between layers. The slab's free faces can set its gap. The melt's height is fixed by an assumed volume for each oxide, which the added thickness mostly repeats.", "note": "This is one small glass. Its step scatters from glass to glass by 0.6 to 1.2 V, depending on the layer, so only the mean of many is a prediction. A state's shares are as the DFT code divides it among the atoms, and another division would give other shares.", "zero_of_the_shifts": "The blank only adds HfO₂ to HfO₂, which should shift nothing, yet its vacuum step lies 0.26 ± 0.05 V from that of the stack with no layer, for an unknown cause. So the zero of these shifts is unsure by about that much, and those from the blank were mostly more negative than the measured ones.", "threshold_shift_of_all_cells_V": {"mean": -0.599, "standard_error": 0.063, "cells": 122, "mean_from_the_stack_with_no_layer": -0.347}, "r2SCAN": {"vacuum_step_hafnia_less_silica_eV": -0.846, "slab_gap_eV": 0.97, "highest_filled_state_shares": {"O": 0.94, "Si": 0.05, "Hf": 0.0, "Ce": 0.0, "Sr": 0.01}, "lowest_empty_state_shares": {"O": 0.03, "Si": 0.0, "Hf": 0.0, "Ce": 0.96, "Sr": 0.0}, "threshold_shift_V": -0.038, "largest_force_left_eV_per_angstrom": 0.073, "dopants": {"Ce": {"effective_coordination_number": 4.36, "oxygen_bond_angstrom": 2.193, "share_of_its_oxygens_on_Si": 0.43, "share_of_its_oxygens_on_Hf": 0.38}, "Sr": {"effective_coordination_number": 4.33, "oxygen_bond_angstrom": 2.448, "share_of_its_oxygens_on_Si": 0.6, "share_of_its_oxygens_on_Hf": 0.4}}, "Si_O_Si_bridges": 42, "oxygens_on_one_Si": 12, "O_O_bonds": 0}, "structure_from_the_learned_potentials": {"cell_angstrom": [10.5, 10.5, 29.0], "elements": "O Si O O O O Si O O O Si O O Si O O Si Si Si O O Si O O O Si Si O Si O O O Si O O Si Si O O Si O Si O Si O O O O Si Si O O Si O O Si O O Si O O O O O O O Si O O O Si O O O Hf O O O O O Hf O O Hf O O Hf O O O Hf O O O Hf O O O Hf O Hf O O O O O O O O O O O Hf O O Hf Hf Hf O O Hf O O Hf Hf Hf Hf Hf Hf Hf O O O Hf Hf Hf O O O O O O Hf O O Ce O O Ce O Sr O Sr Ce O O O Ce O O O O Ce O Ce O", "tags": "0100100010110011011101001011001101001001100010000001001000010111011011111122122211121122122121122121112221121222221121222221212221111111211112121111111111111111111111", "positions_angstrom": [[7.891, 5.193, 6.274], [9.19, 2.126, 10.692], [6.822, 0.282, 8.004], [1.609, 0.13, 7.954], [8.862, 1.576, 12.159], [0.536, 1.276, 5.832], [8.693, 3.921, 6.938], [8.406, 7.182, 7.975], [3.073, 8.588, 9.351], [0.491, 7.145, 7.867], [8.641, 4.909, 9.951], [7.935, 1.746, 9.75], [2.058, 3.404, 5.324], [9.74, 7.282, 8.914], [9.738, 6.077, 9.98], [6.906, 8.917, 10.025], [4.563, 2.6, 8.212], [3.301, 8.934, 12.943], [8.686, 7.1, 16.505], [7.175, 5.445, 10.27], [5.439, 8.671, 7.707], [9.99, 8.375, 11.475], [3.94, 5.146, 5.185], [1.858, 6.798, 5.594], [2.295, 6.263, 10.1], [4.308, 0.776, 5.884], [5.762, 5.904, 10.972], [8.52, 7.764, 11.814], [6.03, 9.64, 8.857], [7.02, 7.79, 5.801], [3.415, 9.92, 11.677], [2.269, 0.867, 9.985], [7.302, 1.797, 8.27], [10.02, 8.585, 9.842], [4.41, 7.724, 5.439], [0.564, 7.515, 6.271], [7.05, 8.456, 11.607], [9.622, 7.086, 5.643], [4.414, 2.258, 5.135], [2.006, 6.482, 11.7], [10.075, 0.083, 15.503], [1.221, 1.483, 8.756], [6.127, 2.892, 8.31], [3.434, 6.524, 5.921], [5.311, 4.632, 11.858], [3.928, 3.719, 7.258], [5.436, 10.142, 5.526], [4.317, 1.161, 7.475], [8.194, 6.815, 6.395], [3.628, 3.622, 5.669], [8.135, 2.38, 6.986], [6.873, 3.91, 16.523], [0.884, 2.815, 6.253], [3.536, 6.479, 7.531], [10.463, 1.821, 9.722], [1.424, 10.497, 6.332], [8.848, 4.271, 8.499], [2.868, 0.084, 5.596], [5.616, 8.594, 6.09], [9.054, 3.746, 11.003], [0.703, 9.109, 6.014], [6.035, 7.227, 11.901], [1.814, 5.112, 12.516], [4.843, 10.406, 9.644], [10.112, 3.799, 6.165], [3.95, 2.797, 9.651], [3.423, 6.978, 9.116], [1.507, 2.741, 7.769], [4.816, 6.451, 9.77], [6.983, 9.667, 12.68], [3.314, 10.076, 10.069], [0.596, 7.293, 11.998], [4.813, 1.012, 18.128], [8.992, 8.135, 17.795], [10.102, 0.69, 22.336], [8.354, 10.074, 22.049], [10.08, 0.917, 20.19], [6.602, 9.752, 23.86], [8.353, 7.35, 21.857], [8.349, 2.1, 21.849], [10.241, 4.865, 18.525], [3.182, 7.404, 12.371], [8.335, 0.585, 18.261], [4.851, 8.604, 23.438], [10.066, 8.73, 20.017], [3.102, 3.478, 20.14], [1.35, 8.606, 23.441], [1.35, 4.827, 22.051], [6.791, 8.692, 19.621], [4.851, 10.075, 22.046], [8.35, 3.351, 23.435], [4.681, 6.274, 18.094], [8.352, 4.825, 22.049], [10.195, 6.203, 20.201], [8.35, 7.342, 19.735], [3.102, 2.059, 23.805], [3.106, 7.31, 23.814], [3.037, 8.728, 19.889], [6.601, 5.939, 22.34], [3.133, 0.965, 20.122], [10.11, 10.098, 18.582], [1.258, 0.845, 18.306], [4.849, 4.826, 22.05], [6.598, 7.311, 23.808], [6.6, 2.059, 23.803], [1.411, 6.162, 18.296], [9.336, 7.79, 15.15], [4.847, 7.351, 21.854], [3.143, 6.224, 20.232], [4.849, 2.1, 21.849], [10.098, 2.058, 23.808], [1.35, 10.076, 22.048], [3.101, 0.69, 22.334], [1.348, 7.353, 21.859], [10.124, 3.467, 20.078], [8.427, 2.262, 19.65], [8.352, 8.603, 23.44], [3.056, 4.882, 18.696], [3.1, 9.752, 23.861], [1.348, 2.103, 21.851], [4.85, 3.351, 23.435], [10.103, 9.75, 23.864], [10.098, 7.308, 23.817], [1.333, 7.584, 19.728], [10.1, 5.941, 22.343], [1.361, 2.304, 19.744], [1.349, 3.353, 23.437], [6.603, 0.688, 22.333], [3.1, 5.941, 22.342], [6.434, 10.247, 18.353], [4.793, 8.942, 18.163], [6.745, 3.428, 19.518], [6.542, 0.962, 20.135], [6.413, 4.995, 18.122], [4.855, 7.583, 19.711], [4.874, 2.367, 19.684], [6.6, 4.499, 23.863], [6.442, 6.243, 20.171], [8.308, 5.594, 18.715], [7.101, 6.728, 16.626], [1.464, 3.667, 18.197], [10.1, 4.498, 23.865], [3.064, 10.183, 18.393], [3.099, 4.499, 23.865], [7.946, 4.256, 13.841], [8.654, 3.214, 15.788], [9.158, 3.116, 17.866], [10.133, 9.726, 12.305], [8.764, 10.326, 13.852], [7.388, 1.584, 14.506], [3.267, 3.152, 11.765], [4.533, 9.153, 13.979], [5.023, 7.754, 15.994], [5.185, 0.599, 14.952], [1.272, 8.883, 18.006], [6.4, 9.995, 16.245], [4.929, 2.077, 13.474], [0.265, 5.723, 14.341], [0.071, 3.789, 14.853], [1.962, 9.364, 13.74], [3.092, 10.048, 16.313], [9.596, 5.67, 16.534], [1.201, 9.054, 15.638], [1.672, 6.902, 15.221], [6.881, 3.037, 12.762], [4.66, 3.765, 18.163]]}, "structure_after_r2SCAN": {"cell_angstrom": [10.5, 10.5, 29.0], "elements": "O Si O O O O Si O O O Si O O Si O O Si Si Si O O Si O O O Si Si O Si O O O Si O O Si Si O O Si O Si O Si O O O O Si Si O O Si O O Si O O Si O O O O O O O Si O O O Si O O O Hf O O O O O Hf O O Hf O O Hf O O O Hf O O O Hf O O O Hf O Hf O O O O O O O O O O O Hf O O Hf Hf Hf O O Hf O O Hf Hf Hf Hf Hf Hf Hf O O O Hf Hf Hf O O O O O O Hf O O Ce O O Ce O Sr O Sr Ce O O O Ce O O O O Ce O Ce O", "tags": "0100100010110011011101001011001101001001100010000001001000010111011011111122122211121122122121122121112221121222221121222221212221111111211112121111111111111111111111", "positions_angstrom": [[7.891, 5.193, 6.274], [9.196, 2.09, 10.713], [6.822, 0.282, 8.004], [1.609, 0.13, 7.954], [8.802, 1.509, 12.143], [0.536, 1.276, 5.832], [8.693, 3.921, 6.938], [8.406, 7.182, 7.975], [3.123, 8.622, 9.282], [0.491, 7.145, 7.867], [8.676, 4.857, 9.97], [7.899, 1.81, 9.771], [2.058, 3.404, 5.324], [9.74, 7.282, 8.914], [9.725, 6.073, 9.978], [6.872, 8.842, 9.987], [4.563, 2.6, 8.212], [3.274, 8.999, 12.804], [8.522, 7.118, 16.088], [7.167, 5.256, 10.332], [5.439, 8.671, 7.707], [9.913, 8.384, 11.474], [3.94, 5.146, 5.185], [1.858, 6.798, 5.594], [2.304, 6.309, 10.028], [4.308, 0.776, 5.884], [5.727, 5.803, 10.928], [8.486, 7.647, 11.721], [6.03, 9.64, 8.857], [7.02, 7.79, 5.801], [3.49, 9.963, 11.561], [2.287, 0.909, 9.959], [7.302, 1.797, 8.27], [9.977, 8.609, 9.84], [4.41, 7.724, 5.439], [0.564, 7.515, 6.271], [7.017, 8.333, 11.543], [9.622, 7.086, 5.643], [4.414, 2.258, 5.135], [2.004, 6.536, 11.611], [9.868, -0.078, 15.695], [1.221, 1.483, 8.756], [6.127, 2.892, 8.31], [3.434, 6.524, 5.921], [5.131, 4.564, 11.76], [3.928, 3.719, 7.258], [5.436, 10.142, 5.526], [4.317, 1.161, 7.475], [8.194, 6.815, 6.395], [3.628, 3.622, 5.669], [8.135, 2.38, 6.986], [6.693, 3.931, 16.153], [0.884, 2.815, 6.253], [3.536, 6.479, 7.531], [10.434, 1.727, 9.703], [1.424, 10.497, 6.332], [8.848, 4.271, 8.499], [2.868, 0.084, 5.596], [5.616, 8.594, 6.09], [9.228, 3.718, 10.979], [0.703, 9.109, 6.014], [6.019, 7.106, 11.876], [1.772, 5.151, 12.387], [4.88, 10.468, 9.612], [10.112, 3.799, 6.165], [3.978, 2.789, 9.659], [3.462, 7.003, 9.082], [1.507, 2.741, 7.769], [4.851, 6.436, 9.714], [6.91, 9.554, 12.586], [3.344, 10.12, 9.979], [0.592, 7.342, 11.909], [4.744, 1.091, 17.609], [8.845, 8.155, 17.337], [9.982, 0.78, 21.88], [8.234, 10.164, 21.593], [9.964, 1.019, 19.699], [6.482, 9.842, 23.404], [8.233, 7.44, 21.401], [8.229, 2.19, 21.393], [10.118, 4.946, 18.098], [3.17, 7.451, 12.285], [8.179, 0.698, 17.835], [4.731, 8.694, 22.982], [9.943, 8.835, 19.468], [2.967, 3.559, 19.699], [1.23, 8.696, 22.985], [1.23, 4.918, 21.595], [6.671, 8.747, 19.2], [4.731, 10.165, 21.59], [8.23, 3.441, 22.979], [4.542, 6.336, 17.665], [8.232, 4.915, 21.593], [10.078, 6.3, 19.755], [8.253, 7.425, 19.287], [2.982, 2.149, 23.349], [2.986, 7.4, 23.358], [2.904, 8.817, 19.478], [6.481, 6.029, 21.884], [3.055, 1.053, 19.655], [9.988, 10.237, 17.996], [1.171, 0.939, 17.862], [4.729, 4.917, 21.594], [6.478, 7.401, 23.352], [6.48, 2.149, 23.347], [1.276, 6.255, 17.853], [9.068, 7.851, 14.719], [4.727, 7.442, 21.398], [3.02, 6.309, 19.781], [4.729, 2.191, 21.393], [9.977, 2.148, 23.352], [1.23, 10.166, 21.592], [2.98, 0.78, 21.878], [1.228, 7.444, 21.403], [10.007, 3.574, 19.649], [8.315, 2.345, 19.223], [8.232, 8.694, 22.984], [2.92, 4.957, 18.263], [2.98, 9.842, 23.405], [1.227, 2.193, 21.395], [4.73, 3.441, 22.979], [9.983, 9.84, 23.408], [9.978, 7.398, 23.361], [1.189, 7.688, 19.285], [9.98, 6.031, 21.887], [1.221, 2.395, 19.296], [1.229, 3.444, 22.981], [6.483, 0.778, 21.877], [2.98, 6.032, 21.886], [6.342, 10.294, 17.969], [4.657, 9.018, 17.737], [6.614, 3.499, 19.105], [6.388, 1.03, 19.694], [6.28, 5.068, 17.737], [4.715, 7.649, 19.281], [4.753, 2.445, 19.237], [6.48, 4.59, 23.407], [6.306, 6.309, 19.707], [8.196, 5.662, 18.289], [6.959, 6.698, 16.22], [1.331, 3.746, 17.745], [9.98, 4.589, 23.409], [2.947, 10.27, 18.006], [2.979, 4.59, 23.409], [7.65, 4.135, 13.466], [8.438, 3.222, 15.395], [9.042, 3.193, 17.448], [9.943, 9.64, 12.451], [8.448, 10.214, 13.934], [7.141, 1.562, 14.295], [3.025, 3.093, 11.671], [4.466, 9.233, 13.853], [4.936, 7.703, 15.619], [4.87, 0.694, 14.959], [1.214, 8.967, 17.544], [6.38, 9.981, 15.873], [4.685, 2.039, 13.284], [0.088, 5.709, 13.968], [-0.115, 3.786, 14.415], [1.9, 9.51, 13.461], [2.996, 10.269, 15.917], [9.455, 5.716, 16.076], [1.073, 9.033, 15.286], [1.498, 6.959, 14.856], [6.584, 2.842, 12.452], [4.521, 3.833, 17.736]]}, "run_times": ["melt and quench of 2 cells with the learned potential PET-MAD, 64 runs (166 atoms): 2,033 to 5,588 s each on 4 vCPUs (AMD EPYC, Intel Xeon).", "r²SCAN relaxation, 128 runs (166 atoms): 487 to 14,001 s each on 16 vCPUs (AMD EPYC, Intel Xeon).", "HSE06 single point, 4 runs (166 atoms): 531 to 1,068 s each on 16 vCPUs (AMD EPYC, Intel Xeon)."]}